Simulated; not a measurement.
{"formula": "HfNi7", "space_group": "Fm-3m", "property": "magnetic moments under pressure", "method": {"name": "r²SCAN, from cells of slightly less and more volume with the shape and atoms relaxed, at 0 K", "program": "dft", "known_error": "In our tests of r²SCAN on three strongly magnetic metals, the net moment's fall with pressure was within 12% of the measured one in two of them, but three times too small in YFe₂, and in 29 crystals whose d ln m/d ln V was 1 or more, another meta-GGA found no magnetic order in half, and typically differed by a factor of two in the rest."}, "notes": ["The values leave out spin–orbit coupling.", "The remaining notes are on the crystal's structure and ground state.", "r²SCAN can give a metal moments that are too large, or that the real one lacks, and can choose the wrong order."], "values": {"log_moment_slope_with_log_volume": 0.99, "hydrostatic_bulk_modulus_GPa": 198}, "structure": {"cell": {"a": 7.192}, "sites": [["Hf", "4a", 0, 0, 0], ["Ni", "4b", 0.5, 0.5, 0.5], ["Ni", "24d", 0, 0.25, 0.25]], "relaxed_in": "r²SCAN", "starting_structure": "a calculated one from the Alexandria database"}, "ground_state": {"method": "r²SCAN", "program": "dft", "energy_above_hull_meV_per_atom": 127, "magnetic_order": "ferromagnetic"}, "notes_on_the_results": {"notes": ["With 2% less and more volume (steps of 0.02 in ln V), and the shape and atoms relaxed, in the same magnetic order, the pressure changes by +4.15 and −3.79 GPa, which is a bulk modulus of 198 GPa.", "The integral of the spin density's size, which is 0.51 μB per atom, changes by −2.07% when squeezed and by +1.90% when stretched, so d ln m/d ln V is 0.99. The net moment changes by −0.036 and +0.026 μB per formula unit."]}, "run_times": {"this_property": ["r²SCAN relaxation in a fixed cell, 3 runs (8 atoms, 1,024 k-points, spin-polarised, 1 step): 7 to 16 s each on 16 vCPUs (Intel Xeon), summing to 33 s."]}}